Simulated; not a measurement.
{"step": "Al(CH3CH(CH2)CH3)(CH3)* → Al(CH3)* + CH3CH(CH2)CH3*", "abbreviations": {"CH3CH(CH2)CH3": "isobutyl, C4H9"}, "face": "γ-TiAl(110)", "about": "Part of a network of reactions for the thermal atomic layer deposition of TiAl on itself. The slab was cut from the crystal at rev-vdW-DF2's lattice (a = 2.808, c = 4.064 Å), and is 8.4 Å thick, with its lowest 57% of atoms held and Al outermost. Its indices are those of the usual four-atom cell, whose a is √2 times that one. In rev-vdW-DF2 it had the lowest surface energy, by only 1 to 3%, of 8 endings of 5 low-index faces that aren't polar, each in its smallest cell, at chemical potentials midway between those of the film's equilibria with its two neighbouring solids. In rev-vdW-DF2's tests of this slab with Cl, CO and an adatom, a finer k-mesh than the energies' moved an energy of adsorption by up to 0.02 eV (1.3%), a wider cell (where the site was the same) by 0.02 eV (1.4%), and more held layers by 0.09 eV (6.0%), where the percentages are of those energies' mean size. The film is taken to be this form of the crystal, though it may grow in another, or be amorphous. The clean slab has no moment in rev-vdW-DF2, but r²SCAN+rVV10 has a magnetic state that is 5 meV an atom lower, which isn't used.", "method": "Plane-wave PAW DFT in our DFT code. rev-vdW-DF2 made the structures and vibrations, from starts that learned potentials proposed, and r²SCAN+rVV10, optB88-vdW and RPBE are single points on those structures. optB88-vdW is close kin to rev-vdW-DF2, so their agreement shows little, and RPBE has no dispersion, so it binds large fragments too weakly. A star marks what is adsorbed. Each fragment is alone in its cell on a clean face, where a film that grows is crowded and rough. Energies are electronic, with no zero-point energy unless they say so. The slab is Al48Ti36, with its lowest 48 atoms held, in a cell of 1.37 nm² by 27.5 Å, with a dipole correction. Its k-mesh is 2×2 shifted for structures and 3×3 for energies, which are extrapolated from a Gaussian smearing of 0.2 eV. Each energy had a search for lower electronic states. rev-vdW-DF2's also tested for a magnet, and the other methods have spin only where it found one. Wavenumbers are with the slab held still, so by the reduced mass the stretch of a bond to one of its atoms is too low, by up to about half where that atom is much the lighter. Reactants and products are each at their lowest found, and apart, from runs that aren't among those timed here. Atoms count as bonded within 1.22 times the sum of their covalent radii plus 0.1 Å, and hollows of different stacking aren't told apart.", "search": "The learned potential PET-MAD began 18 scans and 40 guesses with the bonds half made, and refined the lowest, which it also tried at 24 other places. Another learned potential climbed from 32 copies of the lowest tops. DFT tried 2 of the lowest paths, and a lower one may exist. Moves between sites and conformers are taken to be faster than the step. One calculator jumped between all these structures, which is the likely cause of any warning on its trajectory's energy.", "known_errors": ["Against 15 barriers of small molecules on Ru, Rh, Ir and NiAl, derived from measurements (three are those of functionals that match molecular beams, one of them RPBE), the mean absolute error was 0.41 eV (46% of the mean size) in rev-vdW-DF2, 0.50 (55%) in r²SCAN+rVV10, 0.35 (39%) in optB88-vdW and 0.16 (18%) in RPBE. On average rev-vdW-DF2 put the 7 from the gas 0.56 eV (77%) too low, the 5 splittings on the surface 0.29 eV (31%) too low and the 3 recombinations 0.28 eV (22%) too high. In rev-vdW-DF2, 29 differences between them of over 0.2 eV (0.87 on average) were 58% off, and 86% had the right sign. So rev-vdW-DF2 missed our pass mark (0.2 eV and 25%, with differences under 50% off and 85% right in sign). RPBE met it. Trends between faces are barely tested. No measured case had a halogen, a precursor or a large ligand, or was on Mo or a silicide.", "In all 26 whole reactions that were checked against tabulated enthalpies (of metal halides, carbonyls and RuO₄), all four methods put the way from the gaseous precursor to the film too far uphill, by a mean 1.6 to 1.9 eV a molecule (47% to 57% of the mean size). Their spread doesn't show this error, and how it's shared among the steps is unknown.", "A random 162 steps were searched again on PET-MAD alone, about three times as hard and from another seed. In rev-vdW-DF2 its top was over 0.1 eV lower (about 14% of a typical barrier) in 24, and that much higher in 11. Only 10 of the lower ones were converged saddles that lead to the products, and those were at most 0.5 eV lower.", "As a test of the program alone, VASP made r²SCAN+rVV10 single points on the same structures for 1099 steps of smaller fragments without spin. Its barriers differed from our DFT code's by a mean 0.004 eV (0.6% of their mean size), and by at most 0.03."], "outcome": "On the lowest proposed path DFT found no saddle, and its start relaxed straight to the products. The top is no stationary point: DFT relaxed it with its reacting coordinates held where PET-MAD's path was highest, and with springs on any other bond within the adsorbate that was about to part.", "top_above_the_reactants_eV": {"r²SCAN+rVV10": 0.07, "optB88-vdW": 0.03, "RPBE": 0.07}, "reaction_energy_eV": {"rev-vdW-DF2": -0.06, "r²SCAN+rVV10": 0.01, "optB88-vdW": -0.08, "RPBE": -0.21, "range": "0.22 eV, of values near zero (0.09 eV without RPBE)", "signs": "too near zero to tell"}, "rates": {"about": "By transition-state theory, at kT/h over the highest in free energy of the top and the two sides, with no tunnelling, diffusion or count of equivalent paths. Where two fragments meet, a constant is per site, and is to be multiplied by both coverages. The adsorbate's atoms vibrate harmonically on a rigid slab, with imaginary modes and those under 50 cm⁻¹ raised to that, which understates the entropy of what is loosely bound.", "°C": [200, 300, 400], "forward": {"rev-vdW-DF2_zero_point_change_to_the_top_eV": 0.0, "rev-vdW-DF2_prefactor_over_the_top_at_300_°C_per_s": "5.4e+12", "log10_rate_constant_per_s": {"rev-vdW-DF2": [12.3, 12.4, 12.5], "r²SCAN+rVV10": [12.0, 12.2, 12.3], "optB88-vdW": [12.4, 12.5, 12.5], "RPBE": [12.0, 12.2, 12.3], "range": [0.4, 0.3, 0.2], "range_without_RPBE": [0.4, 0.3, 0.2]}}, "backward": {"rev-vdW-DF2_zero_point_change_to_the_top_eV": 0.01, "rev-vdW-DF2_prefactor_over_the_top_at_300_°C_per_s": "4.1e+11", "log10_rate_constant_per_s": {"rev-vdW-DF2": [10.5, 10.7, 10.8], "r²SCAN+rVV10": [10.9, 11.0, 11.1], "optB88-vdW": [10.3, 10.5, 10.7], "RPBE": [8.5, 9.1, 9.4], "range": [2.4, 1.9, 1.7], "range_without_RPBE": [0.6, 0.5, 0.4]}}}, "in_rev-vdW-DF2": {"apart": {"Al(CH3CH(CH2)CH3)(CH3)*": "Al to 3 Al and 1 Ti; C to 1 Al", "Al(CH3)*": "Al to 4 Al and 1 Ti", "CH3CH(CH2)CH3*": "C to 1 Al"}, "along_the_path": {"top": {"eV_against_the_top_on_the_structures_mesh": 0.0, "parting_Al1–C2_Å": 2.69, "bonded": "Al to 4 Al and 1 Ti; C to 1 Al"}, "after": {"eV_against_the_top_on_the_structures_mesh": -0.13, "parting_Al1–C2_Å": 3.44, "bonded": "Al to 4 Al and 1 Ti; C to 1 Al"}}, "at_the_top": {"bonds_to_the_slab_Å": {"Al1–Ti(s)": [2.61], "Al1–Al(s)": [2.67, 2.85, 2.89, 3.02], "C2–Al(s)": [2.08]}, "own_bonds_Å": {"C2–C5": 1.54, "C5–C7": 1.53, "C5–C11": 1.53, "Al1–C15": 1.98}, "bader_charge_e": -0.78, "bader_charges_e": {"Al1": 0.72, "C2": -0.71, "C5": 0.08, "C7": 0.01, "C11": 0.03, "C15": -0.71}, "work_function_eV": {"clean": 4.29, "with_it": 4.13}, "d_band_centre_of_the_bonded_atoms_when_clean_eV": 1.13, "largest_move_of_a_slab_atom_Å": 0.32, "wavenumbers_cm-1": "20i 36 50 67 78 113 121 143 160 187 218 241 263 307 367 391 513 567 604 631 665 798 893 928 938 979 1038 1141 1152 1177 1178 1281 1288 1344 1361 1374 1393 1395 1430 1436 1446 1451 2742 2885 2914 2924 2925 2935 2977 2989 2993 2998 3000 3011", "structure_Å": "Al1 0.00 0.00 1.30; C2 -2.17 -1.22 2.34; H3 -1.68 -0.45 2.97; H4 -3.23 -0.91 2.36; C5 -2.01 -2.59 3.01; H6 -2.40 -3.36 2.31; C7 -0.55 -2.94 3.31; H8 -0.46 -3.96 3.70; H9 -0.13 -2.25 4.06; H10 0.07 -2.87 2.40; C11 -2.86 -2.69 4.28; H12 -2.78 -3.68 4.74; H13 -3.92 -2.50 4.06; H14 -2.53 -1.94 5.02; C15 0.81 0.34 3.07; H16 1.48 -0.49 3.34; H17 1.43 1.25 3.01; H18 0.09 0.48 3.89; Ti(s) 0.05 0.20 -1.30; Al(s) 2.23 -1.19 -0.03; Al(s) -2.13 -1.23 0.26; Al(s) 2.19 1.58 -0.05; Al(s) -2.00 1.62 -0.02"}}, "run_times": ["a search for a fragment's poses with the learned potential PET-MAD (102 atoms): 1,033 s on 16 vCPUs (Intel Xeon).", "a search for a step's saddles with the learned potential PET-MAD (102 atoms): 1,645 s on 16 vCPUs (Intel Xeon).", "rev-vdW-DF2 search for a saddle and its ends in our DFT code, with the learned potential PET-MAD choosing the steps, 2 runs (102 atoms): 128 to 695 s each on 16 vCPUs (AMD EPYC).", "rev-vdW-DF2 relaxation of a slab in our DFT code (84 atoms): 24 s on 16 vCPUs (AMD EPYC).", "rev-vdW-DF2 single point on a slab in our DFT code, with a search for lower electronic states, 3 runs (84 to 102 atoms): 22 to 891 s each on 16 vCPUs (AMD EPYC, Intel Xeon).", "r²SCAN+rVV10 single point on a slab in our DFT code, with a search for lower electronic states, 2 runs (84 to 102 atoms): 122 to 157 s each on 16 vCPUs (AMD EPYC).", "optB88-vdW single point on a slab in our DFT code, with a search for lower electronic states, 2 runs (84 to 102 atoms): 37 to 61 s each on 16 vCPUs (AMD EPYC).", "RPBE single point on a slab in our DFT code, with a search for lower electronic states, 2 runs (84 to 102 atoms): 27 to 107 s each on 16 vCPUs (AMD EPYC).", "searches for saddles and their ends with a learned potential, and not DFT (102 atoms): 46 s on one shared H100.", "rev-vdW-DF2 force constants of an adsorbate by finite differences in our DFT code, 3 runs (102 atoms): 679 to 827 s each on 16 vCPUs (AMD EPYC, Intel Xeon)."]}